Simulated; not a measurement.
{"formula": "GeSe", "space_group": "Fm-3m", "property": "surface energy and work function", "of": {"face": "(1 0 0)", "termination": "GeSe, with GeSe at 2.81 Å beneath it as cut"}, "method": {"name": "r²SCAN on a slab", "program": "dft", "known_error": "In our r²SCAN tests, work functions were 0.2 eV too low on average and up to 0.7 (37 faces of 16 crystals), and five elements' mean surface energies within 21% of measurement; compounds' are untested."}, "notes": ["The surface stress is rough: in our test on one face of a metal, it went from 0.8 to 1.9 N/m with the mesh and the thickness.", "The cut breaks 12.7 Ge–Se (2.81 Å) bonds per nm², for the two new faces together.", "The slab is bare and stoichiometric. A learned potential (PET-OMat) chose its cut and starting positions, from which r²SCAN relaxed it, with its middle held. A reconstruction may have been missed, and no other thickness was tried.", "The remaining notes are on the crystal's structure and ground state.", "A real form can lie above another if it is made at high pressure or temperature. DFT can also misrank two forms, as r²SCAN puts rutile above anatase, and hcp Co above bcc."], "caution": "Some of these results are doubtful; see the notes after them.", "structure": {"cell": {"a": 5.619}, "sites": [["Ge", "4a", 0, 0, 0], ["Se", "4b", 0.5, 0.5, 0.5]], "relaxed_in": "r²SCAN", "starting_structure": "a calculated one from the Materials Project", "slab": {"atoms": 12, "thickness_A": 16.9, "surface_cell": {"a": 3.97, "b": 3.97, "gamma": 90.0}}}, "values": {"surface_energy_J_per_m2": null, "work_function_eV": null, "tensile_surface_stress_averaged_over_directions_N_per_m": -0.6, "outer_atoms_move_out_from_slab_middle_A": {"Ge": -0.06, "Se": 0.06}}, "ground_state": {"method": "r²SCAN", "program": "dft", "energy_above_hull_meV_per_atom": 100, "magnetic_order": "none"}, "notes_on_the_results": {"notes": ["Relaxed in a learned potential, the crystal would itself distort in this face's cell. That may have lowered the surface energy by up to 0.06 J/m², so it isn't given as a value. The slab's free planes may have distorted too, so its other values are less sure.", "The crystal has next to no gap, but the slab has one of 0.80 eV, and its Fermi level is taken at the middle of that. So its levels are unreliable, and aren't given as values.", "The atoms of so soft a crystal can stay where the learned potential left them, with forces under the limit, so the outer atoms' moves are unsure.", "The remaining notes are on the crystal's structure and ground state.", "Another structure of this formula, one from Alexandria in space group R-3m, whose strongest bonds, judged by their lengths, form layers, lies 97 meV per atom below the crystal.", "The ground state's bands, in r²SCAN, touch or overlap only slightly, and that functional can close a real gap."]}, "run_times": {"this_property": ["The learned potential PET-OMat, first guess at the structure, which DFT may not use (2 atoms): 9 s on 4 vCPUs (AMD EPYC).", "The learned potential PET-OMat, screening and relaxations of candidate slabs, 3 runs (at most 128 atoms): from 24 s (1 face) to 48 s (7 faces) on 16 vCPUs, summing to 1.8 min.", "r²SCAN relaxation in a fixed cell, 4 runs (cell with vacuum): from 14 s (12 atoms, 100 k-points, 4 steps) to 78 s (36 atoms, 30 k-points, 7 steps) on 16 vCPUs (AMD EPYC), summing to 3.2 min.", "r²SCAN single point, 3 runs: from 20 s (2 atoms, 4,704 k-points) to 47 s (4 atoms, 2,240 k-points) on 4 vCPUs (AMD EPYC), summing to 90 s.", "r²SCAN single point, 4 runs: from 26 s (20 atoms, 112 k-points, cell with vacuum) to 94 s (36 atoms, 56 k-points, cell with vacuum) on 16 vCPUs, summing to 3.9 min.", "r²SCAN single point with band energies, 4 runs (cell with vacuum): from 22 s (12 atoms, 196 k-points, bands at 23 k-points) to 82 s (36 atoms, 56 k-points, bands at 20 k-points) on 16 vCPUs, summing to 3.4 min.", "Together these used 3.4 vCPU-hours.", "These runs were for 4 cuts of its faces together."]}}